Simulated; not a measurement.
{"material": "amorphous SiO₂/largely crystalline HfO₂ with an oxide layer of 50% Lu and 50% Nb, at 3.6×10¹⁴ cations/cm²", "family": "thinner and thicker dipole layers between amorphous silica and largely crystalline hafnia", "design": {"dopant": "Lu", "codopant": "Nb", "share": 50, "cations": 4}, "added_cations_1e14_per_cm2": {"Lu": 1.81, "Nb": 1.81}, "method": "Learned potentials made this structure. NEP89 quenched the two films, and PET-MAD relaxed them, and then, with every mass set to 25 u, melted the middle of the stack at 5000 K, held it at 3200 K for 4.5 ps, cooled it to 1400 K in 9 ps and then to 100 K, and relaxed it. r²SCAN at 500 eV (PAW, Γ point, dipole correction) then relaxed it for up to 12 steps, towards 0.12 eV/Å. Atoms tagged 0 stayed where the potentials put them, and those tagged 2 moved as one body. The undoped stacks' and crystalline oxides' values were calculated beforehand in the DFT code, with the same PAW files. A threshold shift is the vacuum step of a blank, which is the same stack with a layer of HfO₂, less this stack's. The blank's layer has as many cations as this one. What HSE06 adds to the blank is taken from a blank with eight. No cell was tested for whether bonds still join the silica to the hafnia.", "check_against_measurements": "At this dose the method failed its check. With La, Al and Y, mean shifts from the blank were 0.165 V off, where predicting no shift gives 0.166, though the three came out in the measured order. From the stack with no layer, which wasn't the check's zero, they were 0.05 V off. The measured values were interpolated or scaled from other doses, and the other elements and quantities are unchecked at this one. No measured shift was compared for Lu. No measured shift was compared for Nb.", "limits": "There is no silicon channel, gate metal or fixed charge, and the layer was put at the interface by hand. The potentials have no explicit long-range electrostatics. PET-MAD's energies favour large dipoles more than r²SCAN's do, so it probably exaggerates differences between layers. The slab's free faces can set its gap. The melt's height is fixed by an assumed volume for each oxide, which the added thickness mostly repeats.", "note": "This is one small glass. Its step scatters from glass to glass by 0.6 to 1.2 V, depending on the layer, so only the mean of many is a prediction. A state's shares are as the DFT code divides it among the atoms, and another division would give other shares.", "zero_of_the_shifts": "The blank only adds HfO₂ to HfO₂, which should shift nothing, yet its vacuum step lies 0.21 ± 0.05 V from that of the stack with no layer, for an unknown cause. So the zero of these shifts is unsure by about that much, and those from the blank were mostly more negative than the measured ones. This layer's mean shift is negative from the blank and positive from the stack with no layer, so the calculation doesn't show which way it moves a threshold.", "threshold_shift_of_all_cells_V": {"mean": -0.045, "standard_error": 0.076, "cells": 127, "mean_from_the_stack_with_no_layer": 0.175}, "r2SCAN": {"vacuum_step_hafnia_less_silica_eV": -0.96, "slab_gap_eV": 3.518, "highest_filled_state_shares": {"Si": 0.0, "O": 0.95, "Hf": 0.04, "Nb": 0.0, "Lu": 0.0}, "lowest_empty_state_shares": {"Si": 0.0, "O": 0.31, "Hf": 0.06, "Nb": 0.63, "Lu": 0.0}, "threshold_shift_V": -0.481, "largest_force_left_eV_per_angstrom": 0.101, "dopants": {"Lu": {"effective_coordination_number": 5.04, "oxygen_bond_angstrom": 2.198, "share_of_its_oxygens_on_Si": 0.6, "share_of_its_oxygens_on_Hf": 0.6}, "Nb": {"effective_coordination_number": 5.31, "oxygen_bond_angstrom": 1.953, "share_of_its_oxygens_on_Si": 0.0, "share_of_its_oxygens_on_Hf": 1.0}}, "Si_O_Si_bridges": 44, "oxygens_on_one_Si": 8, "O_O_bonds": 0}, "structure_from_the_learned_potentials": {"cell_angstrom": [10.5, 10.5, 28.0], "elements": "Si Si Si O O Si O Si O O O O O Si O Si O Si O O O Si O O Si O O O O O Si Si Si O Si Si O Si O O O O Si O Si O O O O O Si Si O O O Si Si O O O Si O O Si O O O O O O O O O O Hf O Hf Hf Hf O O Hf O O O O O O Hf Hf O Hf Hf O O Hf Hf O O Hf Hf Hf O O O Hf O Hf O Hf Hf O O O O O Hf O O Hf O O O O O O O O O O Hf O O O O O Hf O O Hf O O O Hf O O O O Nb O O Nb O Lu Lu O", "tags": "011111111000010101011101111100100011001111100111110000000001000010010111211122221121122112212122121221212111221211121122111121211211222121222221111111111111", "positions_angstrom": [[6.223, 4.49, 6.515], [5.544, 4.319, 9.405], [8.048, 2.839, 10.405], [3.127, 4.646, 13.968], [9.016, 5.847, 12.331], [2.555, 5.185, 9.962], [1.188, 4.7, 9.258], [9.02, 9.451, 13.508], [10.342, 7.175, 10.351], [4.187, 0.811, 5.864], [7.568, 8.087, 5.966], [6.368, 3.982, 8.043], [7.666, 4.291, 5.767], [5.841, 9.299, 11.722], [9.73, 7.758, 7.447], [4.59, 1.433, 12.005], [4.166, 2.169, 8.058], [7.581, 1.855, 13.235], [9.373, 4.705, 7.701], [8.39, 2.614, 11.982], [3.385, 2.384, 12.484], [1.246, 8.482, 13.108], [4.89, 8.663, 6.319], [8.417, 8.503, 14.696], [9.072, 7.126, 11.391], [5.777, 5.795, 9.944], [7.766, 7.256, 10.474], [6.872, 10.154, 10.822], [3.679, 10.112, 8.158], [10.27, 10.38, 7.175], [7.428, 0.072, 9.329], [9.988, 9.17, 8.188], [6.169, 7.696, 6.775], [6.127, 0.39, 8.34], [6.31, 7.266, 9.87], [2.417, 3.747, 12.8], [9.416, 6.224, 5.418], [9.2, 7.764, 5.912], [9.362, 3.662, 9.938], [2.554, 4.74, 11.499], [6.01, 1.783, 12.725], [9.051, 8.581, 12.145], [1.245, 7.956, 10.084], [8.571, 9.499, 8.866], [10.389, 3.931, 8.714], [5.26, 8.174, 10.731], [8.162, 1.484, 9.543], [6.489, 3.388, 10.394], [2.432, 6.843, 9.809], [9.683, 3.734, 17.06], [9.216, 4.729, 6.071], [3.746, 9.859, 6.538], [6.428, 7.874, 8.398], [5.076, 3.48, 5.909], [2.205, 9.547, 5.997], [0.645, 10.102, 5.841], [0.906, 2.618, 6.172], [0.977, 9.071, 8.809], [0.717, 1.18, 5.37], [3.892, 4.427, 9.33], [3.995, 2.358, 6.438], [5.842, 6.102, 6.477], [2.51, 2.918, 6.046], [4.596, 0.791, 8.821], [4.52, 1.227, 10.377], [0.59, 2.769, 7.792], [10.373, 3.712, 5.495], [1.543, 8.72, 11.519], [10.183, 8.895, 5.146], [4.559, 10.259, 12.324], [2.738, 3.816, 17.289], [9.678, 6.231, 17.408], [9.774, 4.688, 21.032], [4.542, 6.072, 19.123], [7.964, 4.988, 17.28], [3.983, 0.257, 15.209], [1.025, 0.554, 21.324], [6.274, 8.462, 22.421], [2.77, 3.215, 22.424], [6.274, 9.936, 21.032], [4.586, 3.332, 18.909], [9.606, 2.155, 18.564], [6.273, 1.963, 20.839], [8.244, 0.359, 13.391], [6.747, 6.824, 17.016], [4.522, 1.919, 22.797], [1.024, 1.924, 22.797], [4.422, 0.801, 19.165], [6.311, 1.942, 18.736], [9.773, 3.217, 22.424], [2.775, 9.938, 21.038], [9.868, 7.702, 18.768], [6.27, 3.214, 22.423], [10.394, 8.686, 16.953], [1.024, 7.172, 22.797], [9.777, 8.466, 22.426], [4.462, 10.303, 17.139], [2.774, 1.966, 20.838], [0.844, 6.994, 13.638], [4.523, 0.552, 21.323], [4.521, 5.8, 21.317], [4.496, 9.226, 14.256], [6.277, 7.212, 20.835], [7.756, 3.32, 18.455], [8.019, 1.919, 22.795], [6.688, 7.355, 15.106], [8.262, 5.783, 15.199], [2.718, 2.235, 18.767], [8.024, 7.169, 22.79], [1.023, 5.805, 21.321], [6.519, 7.67, 18.823], [1.02, 4.366, 22.85], [1.218, 6.134, 19.027], [2.593, 0.923, 17.268], [5.91, 4.434, 16.755], [4.522, 4.36, 22.845], [0.841, 4.779, 17.53], [5.704, 8.973, 15.888], [9.78, 1.968, 20.84], [2.774, 8.464, 22.424], [1.146, 8.728, 19.103], [1.075, 5.632, 15.709], [4.756, 6.985, 14.556], [8.032, 0.924, 19.234], [8.022, 4.361, 22.846], [7.85, 5.992, 19.164], [9.776, 9.938, 21.037], [8.159, 8.684, 18.839], [0.888, 3.238, 18.917], [6.273, 4.686, 21.032], [2.907, 7.596, 18.592], [7.976, 2.857, 14.392], [4.525, 7.167, 22.79], [2.772, 7.215, 20.837], [9.784, 7.218, 20.838], [5.984, 1.041, 17.074], [8.022, 5.8, 21.319], [4.726, 8.636, 18.556], [2.77, 4.688, 21.035], [8.023, 0.55, 21.324], [4.526, 9.609, 22.848], [8.022, 9.61, 22.849], [1.026, 9.614, 22.854], [2.758, 6.354, 14.787], [1.051, 0.768, 19.253], [3.299, 6.33, 16.894], [2.635, 8.942, 17.071], [6.268, 8.695, 13.147], [1.073, 10.146, 17.634], [2.67, 8.458, 13.923], [0.878, 3.48, 13.142], [4.389, 4.79, 17.67], [10.197, 0.869, 17.143], [9.425, 4.206, 13.554], [10.002, 7.159, 15.45], [0.169, 9.539, 13.783]]}, "structure_after_r2SCAN": {"cell_angstrom": [10.5, 10.5, 28.0], "elements": "Si Si Si O O Si O Si O O O O O Si O Si O Si O O O Si O O Si O O O O O Si Si Si O Si Si O Si O O O O Si O Si O O O O O Si Si O O O Si Si O O O Si O O Si O O O O O O O O O O Hf O Hf Hf Hf O O Hf O O O O O O Hf Hf O Hf Hf O O Hf Hf O O Hf Hf Hf O O O Hf O Hf O Hf Hf O O O O O Hf O O Hf O O O O O O O O O O Hf O O O O O Hf O O Hf O O O Hf O O O O Nb O O Nb O Lu Lu O", "tags": "011111111000010101011101111100100011001111100111110000000001000010010111211122221121122112212122121221212111221211121122111121211211222121222221111111111111", "positions_angstrom": [[6.223, 4.49, 6.515], [5.576, 4.327, 9.418], [8.077, 2.835, 10.384], [3.361, 4.676, 13.886], [9.099, 5.85, 12.312], [2.582, 5.168, 9.932], [1.204, 4.687, 9.244], [9.224, 9.448, 13.452], [10.428, 7.146, 10.328], [4.187, 0.811, 5.864], [7.568, 8.087, 5.966], [6.368, 3.982, 8.043], [7.666, 4.291, 5.767], [5.958, 9.327, 11.709], [9.73, 7.758, 7.447], [4.699, 1.42, 12.012], [4.166, 2.169, 8.058], [7.717, 1.824, 13.21], [9.373, 4.705, 7.701], [8.473, 2.556, 11.929], [3.507, 2.391, 12.488], [1.472, 8.472, 13.047], [4.89, 8.663, 6.319], [8.674, 8.49, 14.658], [9.161, 7.119, 11.361], [5.829, 5.797, 9.961], [7.849, 7.25, 10.448], [6.949, 10.208, 10.804], [3.679, 10.112, 8.158], [10.27, 10.38, 7.175], [7.45, 0.105, 9.297], [9.988, 9.17, 8.188], [6.169, 7.696, 6.775], [6.127, 0.39, 8.34], [6.377, 7.264, 9.874], [2.552, 3.757, 12.796], [9.416, 6.224, 5.418], [9.2, 7.764, 5.912], [9.379, 3.683, 9.942], [2.594, 4.716, 11.467], [6.136, 1.74, 12.72], [9.191, 8.583, 12.092], [1.314, 7.94, 10.04], [8.571, 9.499, 8.866], [10.389, 3.931, 8.714], [5.36, 8.183, 10.758], [8.185, 1.524, 9.452], [6.521, 3.39, 10.401], [2.484, 6.82, 9.737], [10.099, 3.777, 17.025], [9.216, 4.729, 6.071], [3.746, 9.859, 6.538], [6.428, 7.874, 8.398], [5.076, 3.48, 5.909], [2.205, 9.547, 5.997], [0.645, 10.102, 5.841], [0.906, 2.618, 6.172], [0.977, 9.071, 8.809], [0.717, 1.18, 5.37], [3.932, 4.437, 9.309], [3.995, 2.358, 6.438], [5.842, 6.102, 6.477], [2.51, 2.918, 6.046], [4.596, 0.791, 8.821], [4.564, 1.217, 10.38], [0.59, 2.769, 7.792], [10.373, 3.712, 5.495], [1.702, 8.698, 11.453], [10.183, 8.895, 5.146], [4.665, 10.25, 12.326], [3.137, 3.862, 17.262], [10.065, 6.276, 17.39], [10.199, 4.755, 20.99], [4.952, 6.124, 19.078], [8.364, 5.025, 17.27], [4.383, 0.322, 15.182], [1.45, 0.62, 21.283], [6.699, 8.528, 22.38], [3.195, 3.282, 22.382], [6.699, 10.002, 20.991], [5.003, 3.39, 18.867], [10.032, 2.195, 18.526], [6.698, 2.03, 20.798], [8.436, 0.35, 13.358], [7.148, 6.855, 16.986], [4.947, 1.985, 22.755], [1.448, 1.99, 22.755], [4.849, 0.864, 19.121], [6.733, 1.996, 18.694], [10.198, 3.284, 22.383], [3.2, 10.005, 20.997], [10.302, 7.76, 18.733], [6.695, 3.28, 22.382], [10.83, 8.715, 16.902], [1.449, 7.238, 22.756], [10.202, 8.532, 22.384], [4.891, 10.364, 17.117], [3.199, 2.032, 20.797], [1.084, 6.98, 13.568], [4.948, 0.618, 21.282], [4.946, 5.866, 21.276], [4.736, 9.235, 14.268], [6.702, 7.278, 20.793], [8.175, 3.37, 18.435], [8.444, 1.985, 22.754], [6.965, 7.359, 15.086], [8.637, 5.748, 15.174], [3.131, 2.295, 18.728], [8.449, 7.235, 22.749], [1.448, 5.871, 21.28], [6.942, 7.716, 18.79], [1.444, 4.432, 22.809], [1.62, 6.211, 18.994], [3.018, 0.97, 17.244], [6.318, 4.465, 16.707], [4.947, 4.426, 22.804], [1.245, 4.833, 17.516], [6.015, 8.954, 15.862], [10.204, 2.034, 20.799], [3.199, 8.53, 22.382], [1.576, 8.809, 19.058], [1.44, 5.723, 15.706], [5.04, 6.992, 14.518], [8.46, 0.985, 19.191], [8.447, 4.428, 22.805], [8.251, 6.042, 19.137], [10.201, 10.005, 20.996], [8.581, 8.724, 18.794], [1.301, 3.304, 18.898], [6.698, 4.752, 20.99], [3.335, 7.649, 18.536], [8.119, 2.837, 14.355], [4.95, 7.233, 22.749], [3.197, 7.282, 20.796], [10.209, 7.284, 20.796], [6.433, 1.06, 17.038], [8.447, 5.867, 21.278], [5.143, 8.69, 18.526], [3.195, 4.754, 20.994], [8.448, 0.616, 21.282], [4.951, 9.675, 22.807], [8.447, 9.677, 22.808], [1.451, 9.68, 22.812], [3.054, 6.379, 14.723], [1.461, 0.835, 19.204], [3.691, 6.359, 16.851], [3.057, 8.976, 16.995], [6.467, 8.754, 13.118], [1.5, 10.196, 17.587], [2.896, 8.483, 13.87], [1.035, 3.494, 13.223], [4.799, 4.838, 17.622], [10.632, 0.908, 17.094], [9.55, 4.238, 13.591], [10.325, 7.203, 15.425], [0.377, 9.523, 13.702]]}, "run_times": ["melt and quench of 2 cells with the learned potential PET-MAD, 64 runs (156 atoms): 2,317 to 8,830 s each on 4 vCPUs (AMD EPYC, Intel Xeon).", "r²SCAN relaxation, 128 runs (156 atoms): 82 to 700 s each on 16 vCPUs (AMD EPYC, Intel Xeon).", "HSE06 single point, 4 runs (156 atoms): 394 to 645 s each on 16 vCPUs (AMD EPYC, Intel Xeon)."]}